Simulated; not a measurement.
{"formula": "Rb2FeCrF6", "space_group": "I4/mmm", "property": "effective masses", "method": {"name": "r²SCAN+U without spin–orbit coupling or phonons, as the bare bands' conductivity masses, averaged over each edge's carriers at 300 K", "program": "The DFT code and BoltzTraP2 26.3.1"}, "notes": ["A carrier's mass is the harmonic mean over directions.", "The distance to the next band is the least at one k-point, among the states within 0.1 eV of the edge.", "The moments are held in their order, which a real crystal may have lost at 300 K. Another order, even of nearly the same energy, can halve or double a heavy mass.", "These masses can depend strongly on the U, and with the same U two codes differed by a quarter in one of our tests. Real carriers in such a crystal may hop as small polarons, which are left out.", "The remaining notes are on the crystal's structure and ground state.", "In our tests on five chlorides and bromides, the gap in r²SCAN with a U was up to 1.5 eV too narrow. We have tested no fluoride, whose gap may be several eV too narrow.", "r²SCAN+U can choose the wrong magnetic order, or give one to a crystal that really has none."], "caution": "Some of these results are doubtful; see the notes after them.", "structure": {"cell": {"a": 5.853, "c": 8.81}, "sites": [["Rb", "4d", 0, 0.5, 0.25], ["Fe", "2a", 0, 0, 0], ["Cr", "2b", 0, 0, 0.5], ["F", "4e", 0, 0, 0.2232], ["F", "8h", 0.2595, 0.2595, 0]], "relaxed_in": "r²SCAN+U (U = 2.5 eV on Fe and 1 eV on Cr)", "starting_structure": "a calculated one from the Alexandria database"}, "values": {"electron_mass_mₑ": 3.5, "electron_masses_by_direction_mₑ": {"in the ab plane": 2.4, "along c": 43}, "electron_density_of_states_mass_mₑ": 3.9, "effective_density_of_conduction_states_at_300_K_per_cm3": 1.9e+20, "distance_to_the_next_conduction_band_of_its_spin_eV": 0.48, "hole_mass_mₑ": 5.4, "hole_masses_by_direction_mₑ": {"in the ab plane": 23, "along c": 2.1}, "hole_density_of_states_mass_mₑ": 6.5, "effective_density_of_valence_states_at_300_K_per_cm3": 4.1e+20, "distance_to_the_next_valence_band_of_its_spin_eV": 0.7}, "ground_state": {"method": "r²SCAN+U", "program": "dft", "energy_above_hull_meV_per_atom": 49, "magnetic_order": "antiferromagnetic"}, "notes_on_the_results": {"notes": ["The gap of these bands, 2.38 eV, is well under HSE06's, 4.12, but HSE06 can overstate the gaps of such compounds, so either may be the nearer.", "The magnetic cell is twice as large as the crystal's primitive cell. That folds the bands, so the next band can be the same one, brought from another wavevector.", "The remaining notes are on the crystal's structure and ground state.", "The lowest calculated mixture of competing phases rests on the fitted energy of Fe, with which that metal's compounds are usually off by 0.1 eV for each of its atoms, and seldom by over 0.3. Alloys and other metal-rich compounds of Fe are left out in r²SCAN+U, and one of them might lower the mixture."], "on_the_method": {"known_error": "We have no test on magnets or on bands as narrow as its electrons' and holes', whose masses depend strongly on the functional and the U, and whose real carriers often hop as small polarons."}}, "run_times": {"this_property": ["r²SCAN+U single point with band energies, 4 runs (20 atoms, 150 k-points, spin-polarised): from 18 s (bands at 30 k-points) to 76 s (bands at 320 k-points) on 16 vCPUs (Intel Xeon), summing to 3.5 min.", "BoltzTraP2, band interpolation and Boltzmann transport (20 atoms, 4 bands, 200 irreducible k-points): 3 s on 4 vCPUs (AMD EPYC).", "Together these used 57 vCPU-minutes."]}}